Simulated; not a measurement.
{"formula": "Co2As2O7", "space_group": "C2/m", "property": "quasiparticle band gap", "method": {"name": "G₀W₀ from r²SCAN, without phonons or spin–orbit coupling, but for the values that name the coupling", "program": "VASP 6.6.1", "known_error": "In our tests on 16 magnetic insulators of 3d metals, G₀W₀ from r²SCAN missed the measured gap, mostly an optical one, by 0.35 eV on average and by 1.1 at worst, and was usually too narrow."}, "notes": ["The d orbitals of Co are filled as in the ground state, but neither r²SCAN nor G₀W₀ has a U.", "Whether the gap is direct is judged in the zone of the magnetic cell, which is twice as large as the crystal's primitive cell and folds its bands.", "Excitations within a partly filled d shell can absorb light far below this gap.", "VASP gives the quasiparticle levels, in the ground state's magnetic order, and our own scripts extrapolate them in k-points and basis and interpolate them between k-points.", "The remaining notes are on the crystal's structure and ground state.", "A real form can lie above another if it is made at high pressure or temperature. DFT can also misrank two forms, as r²SCAN puts rutile above anatase, and hcp Co above bcc.", "r²SCAN+U can choose the wrong magnetic order, or give one to a crystal that really has none."], "caution": "Some of these results are doubtful; see the notes after them.", "structure": {"cell": {"a": 6.603, "b": 8.509, "c": 4.791, "beta": 102.37}, "sites": [["Co", "4g", 0, 0.3079, 0], ["As", "4i", 0.235, 0, 0.4045], ["O", "2c", 0, 0, 0.5], ["O", "4i", 0.399, 0, 0.726], ["O", "8j", 0.2371, 0.1649, 0.2132]], "relaxed_in": "r²SCAN+U (U = 2.3 eV on Co)", "starting_structure": "a calculated one from the Materials Project"}, "values": {"band_gap_eV": 3.41, "gap_type": "direct, or nearly so", "least_direct_gap_eV": 3.41, "numerical_error_eV": 0.19, "band_gap_with_spin_orbit_eV": 3.41, "band_gap_in_r²SCAN_eV": 1.8, "quasiparticle_weight_at_valence_top": 0.69, "quasiparticle_weight_at_conduction_bottom": 0.81}, "ground_state": {"method": "r²SCAN+U", "program": "our DFT code", "energy_above_hull_meV_per_atom": 22, "band_gap_eV": 2.91, "magnetic_order": "antiferromagnetic"}, "notes_on_the_results": {"notes": ["Other k-points, in another valley or along a flat band, lie so near an edge in energy that whether the gap is direct is too close to tell.", "By their charge within the atoms' spheres, the states at the top are 82% Co d, and those at the bottom 21% O s, 20% As s and 13% O p. At the k-points that were calculated, the lowest empty level with 35% or more of its charge in d orbitals lies 0.78 eV above the bottom. It has 84% in them, with most on Co. In r²SCAN a d level is the lowest. In these runs r²SCAN's own gap is 1.80 eV, and these two states lie 1.86 eV apart in it. The electrons' permittivity ε∞, in the RPA on r²SCAN's orbitals, is 3.8 on the finest mesh, and 4.0 on the one before. The quasiparticles' weights Z are 0.69 at the top and 0.81 at the bottom.", "Convergence: meshes of 3 and 8 k-points, with the screening and the empty bands cut off at 100 eV, put the two edge states 3.33 eV apart. Extrapolating the mesh changes that by +0.01 eV, and extrapolating the basis by +0.07 eV. These steps are numerical, and only their sum is G₀W₀'s gap. The basis's effect was found on a coarse mesh, in the chemical cell with parallel spins, with cutoffs of up to 400 eV, and carried to these states by a fit on their orbitals. The gap's numerical error is about ±0.19 eV, mostly from the basis.", "With spin–orbit coupling and the spins along c, the gap is 3.41 eV and the lowest empty d level lies 0.78 eV above the bottom. The shifts are those of like states in self-consistent r²SCAN+U, at the edges' k-points and others near them in energy. That run has a U of 4 eV, starts from the collinear filling of the d orbitals, and tries no other.", "The remaining notes are on the crystal's structure and ground state.", "Another structure of this formula, a measured one (COD 2104872) in space group P-1, lies 8 meV per atom below the crystal."]}, "run_times": {"this_property": ["Our DFT code, r²SCAN+U single point with band energies (22 atoms, 144 k-points, bands at 1 k-point, spin-polarised): 78 s on 4 vCPUs (Intel Xeon Platinum 8175M)."]}}